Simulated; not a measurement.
{"formula": "Sc2ZrRu", "space_group": "Immm", "property": "electric field gradients and quadrupole couplings", "method": {"name": "r²SCAN", "program": "dft", "known_error": "In our tests on 74 crystals, 83 quadrupole couplings of various elements lay typically 10% from the measured ones, and within 25% four times in five, though small ones can be far off."}, "notes": ["The gradients are for atoms at rest. Vzz is the tensor's principal value of largest size. A coupling is the size of eQVzz/h, for the isotope's tabulated quadrupole moment Q (Stone, IAEA, INDC(NDS)-0833, 2021)."], "caution": "Some of these results are doubtful; see the notes after them.", "values": {"sites": {"Sc": {"Vzz_1e21_V_per_m2": 4.42, "asymmetry": 0.38, "Vzz_axis": "along b", "isotope": "45Sc", "quadrupole_coupling_size_MHz": 23.5, "highest_NQR_line_MHz": 4.96}, "Zr": {"Vzz_1e21_V_per_m2": 5.54, "asymmetry": 0.76, "isotope": "91Zr", "quadrupole_coupling_size_MHz": 23.6, "highest_NQR_line_MHz": 6.48}, "Ru": {"Vzz_1e21_V_per_m2": -6.58, "asymmetry": 0.95, "isotope": "101Ru", "quadrupole_coupling_size_MHz": 73.2, "highest_NQR_line_MHz": 19.5}}}, "structure": {"cell": {"a": 3.309, "b": 4.812, "c": 10.069}, "sites": [["Sc", "4i", 0, 0, 0.2903], ["Zr", "2b", 0, 0.5, 0.5], ["Ru", "2d", 0.5, 0, 0.5]], "relaxed_in": "r²SCAN", "starting_structure": "a calculated one from the Alexandria database"}, "ground_state": {"method": "r²SCAN", "program": "dft", "energy_above_hull_meV_per_atom": 32, "magnetic_order": "none"}, "notes_on_the_results": {"notes": ["At Zr and Ru, a coarser mesh of k-points may change the gradient by up to a quarter, or by 0.04 × 10²¹ V/m² where it is small.", "Where the asymmetry is near 1, Vzz's sign and axis say little."]}, "run_times": {"this_property": ["r²SCAN single point with electric field gradients, 2 runs (4 atoms): 15 s (5,184 k-points) and 24 s (12,288 k-points) on 16 vCPUs."]}}